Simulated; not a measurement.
{"formula": "Ba3SrMg2", "space_group": "P4/mmm", "property": "Bader charges", "method": {"name": "r²SCAN, with Bader's analysis of the density", "program": "our DFT code", "known_error": "In our tests on over 100 crystals, our DFT code's and VASP's mean charges of an element differed by 0.01 e in the median, and by about 0.3 e at most, in perchlorates, where our DFT code's match a calculation with all the electrons."}, "notes": ["Sites are numbered by element in the order of the structure's list, and are given only where an element's atoms differ by 0.05 e or more.", "A Bader charge is not an oxidation state: in a salt it's usually smaller, and in an alloy it also counts how the atoms share the space.", "Our own script averages the atoms' charges, and gives any maximum of the density on a bond between two like atoms of a non-metal or metalloid to those atoms.", "Electrons between the atoms, as in an electride, count as an atom's unless the density has a maximum there."], "values": {"mean_charges_e": {"Ba": 0.81, "Sr": -0.22, "Mg": -1.1}, "charges_of_unlike_sites_e": {"Ba1": 0.92, "Ba2": 0.75}, "mean_basin_volumes_Å3": {"Ba": 40.9, "Sr": 66.7, "Mg": 51.5}}, "structure": {"cell": {"a": 4.378, "c": 15.251}, "sites": [["Ba", "1a", 0, 0, 0], ["Ba", "2g", 0, 0, 0.2861], ["Sr", "1d", 0.5, 0.5, 0.5], ["Mg", "2h", 0.5, 0.5, 0.1452]], "relaxed_in": "r²SCAN", "starting_structure": "a calculated one from the Alexandria database"}, "ground_state": {"method": "r²SCAN", "program": "our DFT code", "energy_above_hull_meV_per_atom": 29, "magnetic_order": "none"}, "notes_on_the_results": {"notes": ["The remaining notes are on the crystal's structure and ground state.", "Another structure of this formula, one from OQMD in space group P4mm, lies 6 meV per atom below the crystal."]}, "run_times": {"this_property": ["Our DFT code, r²SCAN single point with Bader charges (6 atoms, 288 k-points): 15 s on 4 vCPUs (AMD EPYC)."]}}